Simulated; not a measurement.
{"material": "amorphous SiO₂/largely crystalline HfO₂ with an oxide layer of 75% Al and 25% Sc", "family": "dipole layers between amorphous silica and largely crystalline hafnia", "design": {"dopant": "Sc", "codopant": "Al", "share": 75}, "added_cations_1e14_per_cm2": {"Al": 5.44, "Sc": 1.81}, "method": "Learned potentials made this structure. NEP89 quenched the two films, and PET-MAD relaxed them, and then, with every mass set to 25 u, melted the middle of the stack at 5000 K, held it at 3200 K for 4.5 ps, cooled it to 1400 K in 9 ps and then to 100 K, and relaxed it. r²SCAN at 500 eV (PAW, Γ point, dipole correction) then relaxed it for up to 12 steps, towards 0.12 eV/Å. Atoms tagged 0 stayed where the potentials put them, and those tagged 2 moved as one body. The undoped stacks' and crystalline oxides' values were calculated beforehand in the DFT code, with the same PAW files. A threshold shift is the vacuum step of a blank, which is the same stack with a layer of HfO₂, less this stack's.", "check_against_measurements": "This method missed its check: for six elements, differences between mean shifts were 0.32 V off, where 0.25 was allowed and predicting no change gives 0.44. That supports a large change's direction, and not its size. The other quantities are unchecked. Measured with Al alone, in other stacks: +40 mV for each 10¹⁴/cm² (Suarez-Segovia et al., IEEE Electron Device Letters), and +0.12 V for 0.56 nm of its oxide (Zheng et al., IEEE Transactions on Electron Devices, 2022). Measured with Sc alone, in other stacks: −0.05 V for a whole film of its oxide, with fixed charge taken out (Adachi et al., ECS Transactions 11(4), 157, 2007).", "limits": "There is no silicon channel, gate metal or fixed charge, and the layer was put at the interface by hand. The potentials have no explicit long-range electrostatics. PET-MAD's energies favour large dipoles more than r²SCAN's do, so it probably exaggerates differences between layers. The slab's free faces can set its gap. The melt's height is fixed by an assumed volume for each oxide, which the added thickness mostly repeats.", "note": "This is one small glass. Its step scatters from glass to glass by 0.6 to 1.2 V, depending on the layer, so only the mean of many is a prediction. A state's shares are as the DFT code divides it among the atoms, and another division would give other shares.", "zero_of_the_shifts": "The blank only adds HfO₂ to HfO₂, which should shift nothing, yet its vacuum step lies 0.26 ± 0.05 V from that of the stack with no layer, for an unknown cause. So the zero of these shifts is unsure by about that much, and those from the blank were mostly more negative than the measured ones.", "threshold_shift_of_all_cells_V": {"mean": 0.098, "standard_error": 0.076, "cells": 128, "mean_from_the_stack_with_no_layer": 0.363}, "r2SCAN": {"vacuum_step_hafnia_less_silica_eV": -0.162, "slab_gap_eV": 3.783, "highest_filled_state_shares": {"O": 0.96, "Si": 0.0, "Hf": 0.04, "Al": 0.0, "Sc": 0.0}, "lowest_empty_state_shares": {"O": 0.34, "Si": 0.04, "Hf": 0.05, "Al": 0.04, "Sc": 0.53}, "threshold_shift_V": -0.983, "largest_force_left_eV_per_angstrom": 0.07, "dopants": {"Al": {"effective_coordination_number": 3.99, "oxygen_bond_angstrom": 1.784, "share_of_its_oxygens_on_Si": 0.68, "share_of_its_oxygens_on_Hf": 0.41}, "Sc": {"effective_coordination_number": 4.27, "oxygen_bond_angstrom": 2.01, "share_of_its_oxygens_on_Si": 0.89, "share_of_its_oxygens_on_Hf": 0.11}}, "Si_O_Si_bridges": 37, "oxygens_on_one_Si": 22, "O_O_bonds": 0}, "structure_from_the_learned_potentials": {"cell_angstrom": [10.5, 10.5, 28.0], "elements": "O O O O O O O O O Si O O Si Si O Si Si Si O O O O O O O Si O O O O O Si O O O O O O O O O O Si Si Si O Si O O O Si O O O Si Si O O Si Si Si O Si O Si Si O O Si O Si Si O Hf O O Hf Hf Hf O O Hf Hf O O O O Hf O O O O Hf Hf Hf Hf Hf O O O O Hf Hf O O O Hf O Hf O O O Hf Hf O O Hf O O Hf O Hf O O O Hf Hf O O O O O O Hf O O O O O O O O O O Al Sc Al O O O O O O O Al Al Al O O O O O Sc Al", "tags": "01101110110101000101001000100111001000011100110111111101000100000100111121112212122111121122111111222112222212221121222222121221111122122212111111111111111111111111", "positions_angstrom": [[2.528, 2.356, 7.544], [7.1, 0.844, 11.991], [8.377, 9.819, 10.368], [9.384, 2.866, 5.271], [3.802, 4.449, 11.694], [2.067, 6.105, 13.147], [2.365, 9.412, 13.329], [5.701, 1.542, 7.929], [5.039, 2.347, 10.705], [3.239, 7.464, 9.242], [9.777, 0.232, 5.541], [8.274, 7.032, 11.82], [1.121, 2.605, 8.318], [0.986, 1.308, 10.879], [4.651, 5.591, 5.001], [5.046, 5.304, 8.156], [5.757, 1.38, 6.316], [9.773, 9.736, 9.55], [10.267, 6.33, 7.357], [9.464, 10.342, 13.452], [6.161, 8.542, 7.659], [0.676, 4.146, 8.161], [4.829, 10.002, 12.393], [8.3, 8.687, 5.989], [2.06, 7.514, 8.142], [2.782, 2.344, 5.925], [2.066, 0.1, 11.162], [6.246, 7.569, 5.216], [6.214, 5.723, 7.124], [10.371, 0.679, 9.925], [4.004, 8.876, 9.134], [0.442, 6.262, 13.124], [2.756, 3.814, 5.237], [6.211, 10.37, 5.842], [7.417, 1.971, 9.707], [10.495, 1.789, 7.476], [9.468, 9.701, 7.995], [2.093, 6.323, 5.832], [4.251, 1.66, 5.703], [5.992, 10.336, 9.751], [1.518, 2.465, 9.898], [6.209, 7.814, 10.22], [6.706, 8.83, 6.162], [8.045, 3.649, 5.858], [6.285, 10.343, 12.959], [7.099, 8.884, 12.872], [3.29, 5.213, 5.82], [7.633, 4.579, 11.643], [10.199, 5.309, 12.06], [4.395, 6.343, 9.176], [9.737, 1.491, 13.434], [5.712, 4.043, 8.92], [0.202, 8.579, 10.113], [1.23, 8.841, 15.616], [1.117, 7.121, 6.871], [7.287, 0.518, 10.421], [1.428, 1.684, 5.276], [7.371, 4.934, 5.029], [9.78, 4.975, 8.123], [4.35, 2.997, 12.071], [6.162, 5.963, 5.518], [6.855, 2.518, 5.881], [9.676, 9.382, 6.424], [8.59, 4.231, 7.297], [10.389, 1.69, 5.845], [5.647, 8.875, 9.171], [3.717, 4.89, 7.35], [0.492, 8.458, 6.179], [8.818, 5.571, 11.191], [9.206, 5.399, 9.615], [5.897, 2.486, 9.281], [2.673, 8.961, 14.902], [3.595, 9.025, 22.999], [2.194, 5.56, 15.472], [9.045, 8.33, 14.871], [1.191, 0.699, 16.992], [1.846, 2.624, 22.568], [1.846, 7.873, 22.566], [5.493, 1.584, 18.409], [7.098, 6.584, 22.935], [8.34, 7.458, 17.336], [3.595, 5.209, 21.468], [5.346, 7.872, 22.567], [3.685, 5.164, 19.358], [9.833, 2.55, 17.939], [5.668, 8.061, 18.689], [5.664, 5.946, 16.851], [0.099, 10.459, 21.468], [6.268, 0.446, 14.421], [0.814, 4.632, 16.747], [0.094, 3.775, 22.992], [5.344, 9.339, 21.179], [7.054, 8.936, 17.702], [8.853, 0.99, 18.806], [5.373, 6.152, 18.778], [1.809, 4.967, 18.57], [10.134, 9.983, 15.63], [8.557, 4.706, 16.726], [0.097, 6.585, 22.935], [3.597, 1.335, 22.941], [1.846, 4.088, 21.177], [8.738, 6.403, 15.76], [5.376, 6.684, 15.088], [8.848, 9.343, 21.175], [1.848, 1.362, 20.987], [8.849, 6.614, 20.981], [8.846, 2.622, 22.561], [0.097, 9.026, 22.993], [1.885, 1.062, 18.853], [7.093, 3.773, 22.988], [5.342, 1.36, 20.981], [7.097, 1.333, 22.932], [8.668, 4.212, 18.567], [0.882, 2.631, 16.428], [5.346, 6.611, 20.983], [5.927, 0.163, 17.151], [5.344, 2.623, 22.562], [8.845, 4.092, 21.174], [8.851, 1.363, 20.979], [0.095, 5.208, 21.466], [1.848, 6.61, 20.983], [7.096, 10.457, 21.466], [0.123, 0.172, 19.389], [3.596, 3.776, 22.994], [7.345, 2.509, 18.701], [7.095, 5.208, 21.466], [3.596, 10.458, 21.472], [10.439, 5.049, 19.305], [2.053, 2.942, 18.244], [3.757, 0.557, 19.114], [0.299, 1.82, 12.251], [3.642, 10.137, 15.402], [1.849, 9.337, 21.175], [8.847, 7.875, 22.563], [5.131, 6.766, 12.74], [3.596, 6.584, 22.938], [0.096, 1.334, 22.938], [5.343, 4.09, 21.172], [4.136, 5.052, 14.934], [7.096, 9.024, 22.992], [7.24, 5.837, 14.482], [8.591, 2.578, 13.581], [7.06, 5.22, 19.315], [5.292, 3.155, 13.506], [4.266, 3.299, 15.253], [7.222, 3.931, 13.405], [8.901, 8.583, 13.106], [0.062, 7.823, 12.766], [8.848, 10.263, 17.133], [2.457, 3.328, 15.312], [3.39, 7.503, 14.995], [10.478, 1.475, 14.919], [0.096, 5.967, 14.686], [7.17, 10.413, 19.279], [6.511, 7.48, 11.856], [3.58, 6.092, 12.116], [3.276, 0.23, 12.505], [4.872, 2.604, 16.776], [2.592, 6.243, 17.243], [6.047, 8.501, 15.809], [3.263, 1.942, 12.631], [2.776, 7.224, 10.832], [1.472, 8.632, 11.554], [5.346, 10.128, 15.621]]}, "structure_after_r2SCAN": {"cell_angstrom": [10.5, 10.5, 28.0], "elements": "O O O O O O O O O Si O O Si Si O Si Si Si O O O O O O O Si O O O O O Si O O O O O O O O O O Si Si Si O Si O O O Si O O O Si Si O O Si Si Si O Si O Si Si O O Si O Si Si O Hf O O Hf Hf Hf O O Hf Hf O O O O Hf O O O O Hf Hf Hf Hf Hf O O O O Hf Hf O O O Hf O Hf O O O Hf Hf O O Hf O O Hf O Hf O O O Hf Hf O O O O O O Hf O O O O O O O O O O Al Sc Al O O O O O O O Al Al Al O O O O O Sc Al", "tags": "01101110110101000101001000100111001000011100110111111101000100000100111121112212122111121122111111222112222212221121222222121221111122122212111111111111111111111111", "positions_angstrom": [[2.528, 2.356, 7.544], [7.053, 0.76, 11.977], [8.367, 9.806, 10.35], [9.384, 2.866, 5.271], [3.826, 4.309, 11.646], [2.085, 5.862, 13.062], [2.402, 9.246, 13.286], [5.701, 1.542, 7.929], [5.054, 2.261, 10.643], [3.231, 7.436, 9.25], [9.777, 0.232, 5.541], [8.268, 6.884, 11.789], [1.121, 2.605, 8.318], [1.041, 1.216, 10.843], [4.651, 5.591, 5.001], [5.046, 5.304, 8.156], [5.757, 1.38, 6.316], [9.761, 9.7, 9.551], [10.267, 6.33, 7.357], [9.536, 10.093, 13.295], [6.161, 8.542, 7.659], [0.676, 4.146, 8.161], [4.833, 9.829, 12.297], [8.3, 8.687, 5.989], [2.06, 7.514, 8.142], [2.782, 2.344, 5.925], [2.08, -0.033, 11.098], [6.246, 7.569, 5.216], [6.214, 5.723, 7.124], [10.4, 0.626, 9.897], [4.008, 8.838, 9.152], [0.472, 6.039, 13.079], [2.756, 3.814, 5.237], [6.211, 10.37, 5.842], [7.432, 1.944, 9.697], [10.495, 1.789, 7.476], [9.468, 9.701, 7.995], [2.093, 6.323, 5.832], [4.251, 1.66, 5.703], [5.987, 10.31, 9.717], [1.532, 2.417, 9.888], [6.253, 7.763, 10.169], [6.706, 8.83, 6.162], [8.045, 3.649, 5.858], [6.273, 10.189, 12.901], [7.111, 8.752, 12.796], [3.29, 5.213, 5.82], [7.639, 4.401, 11.549], [10.178, 5.111, 12.026], [4.396, 6.323, 9.186], [9.793, 1.244, 13.365], [5.722, 4.04, 8.912], [0.146, 8.51, 10.11], [1.281, 8.447, 15.495], [1.117, 7.121, 6.871], [7.269, 0.49, 10.404], [1.428, 1.684, 5.276], [7.371, 4.934, 5.029], [9.78, 4.975, 8.123], [4.368, 2.858, 12.023], [6.162, 5.963, 5.518], [6.855, 2.518, 5.881], [9.676, 9.382, 6.424], [8.59, 4.231, 7.297], [10.389, 1.69, 5.845], [5.65, 8.843, 9.171], [3.717, 4.89, 7.35], [0.492, 8.458, 6.179], [8.81, 5.426, 11.17], [9.207, 5.372, 9.596], [5.922, 2.481, 9.265], [2.733, 8.667, 14.828], [3.774, 8.5, 22.808], [2.277, 5.247, 15.377], [9.061, 8.048, 14.76], [1.307, 0.306, 16.798], [2.025, 2.099, 22.378], [2.026, 7.348, 22.375], [5.626, 1.242, 18.323], [7.277, 6.059, 22.744], [8.452, 7.096, 17.25], [3.774, 4.684, 21.277], [5.525, 7.347, 22.376], [3.888, 4.65, 19.168], [9.969, 2.134, 17.776], [5.757, 7.639, 18.515], [5.889, 5.59, 16.665], [0.279, 9.934, 21.277], [6.215, 0.247, 14.376], [0.953, 4.276, 16.633], [0.273, 3.25, 22.801], [5.524, 8.814, 20.988], [7.142, 8.561, 17.571], [9.014, 0.561, 18.653], [5.535, 5.718, 18.605], [1.982, 4.565, 18.451], [10.231, 9.668, 15.501], [8.705, 4.332, 16.537], [0.276, 6.06, 22.744], [3.776, 0.81, 22.75], [2.026, 3.563, 20.986], [8.769, 6.078, 15.65], [5.448, 6.393, 14.967], [9.028, 8.818, 20.984], [2.027, 0.837, 20.796], [9.028, 6.089, 20.79], [9.025, 2.097, 22.37], [0.276, 8.501, 22.802], [2.04, 0.607, 18.662], [7.272, 3.248, 22.797], [5.522, 0.835, 20.79], [7.276, 0.808, 22.741], [8.828, 3.787, 18.376], [1.021, 2.272, 16.31], [5.525, 6.086, 20.792], [6.054, -0.165, 17.069], [5.524, 2.098, 22.371], [9.025, 3.566, 20.983], [9.031, 0.838, 20.788], [0.275, 4.683, 21.276], [2.028, 6.085, 20.792], [7.276, 9.932, 21.275], [0.289, -0.292, 19.196], [3.775, 3.251, 22.803], [7.508, 2.073, 18.569], [7.274, 4.683, 21.275], [3.775, 9.933, 21.281], [10.598, 4.574, 19.139], [2.164, 2.516, 18.122], [3.909, 0.119, 18.929], [0.373, 1.676, 12.235], [3.686, 9.818, 15.407], [2.028, 8.812, 20.984], [9.027, 7.35, 22.372], [5.144, 6.606, 12.628], [3.775, 6.058, 22.747], [0.276, 0.809, 22.747], [5.523, 3.565, 20.981], [4.212, 4.768, 14.847], [7.276, 8.499, 22.801], [7.292, 5.557, 14.312], [8.651, 2.332, 13.514], [7.208, 4.762, 19.12], [5.344, 2.937, 13.421], [4.382, 3.02, 15.19], [7.28, 3.678, 13.306], [8.899, 8.351, 13.023], [0.087, 7.59, 12.712], [8.948, 9.884, 16.968], [2.591, 2.984, 15.205], [3.468, 7.218, 14.853], [10.528, 1.18, 14.833], [0.141, 5.698, 14.629], [7.362, 9.939, 19.133], [6.509, 7.361, 11.796], [3.581, 5.95, 12.047], [3.29, 0.068, 12.433], [4.996, 2.313, 16.704], [2.783, 5.867, 17.136], [6.108, 8.203, 15.674], [3.281, 1.782, 12.535], [2.751, 7.138, 10.815], [1.427, 8.518, 11.547], [5.392, 9.826, 15.571]]}, "run_times": ["melt and quench of 2 cells with the learned potential PET-MAD, 64 runs (164 atoms): 2,439 to 7,395 s each on 4 vCPUs (AMD EPYC, Intel Xeon).", "r²SCAN relaxation, 128 runs (164 atoms): 96 to 941 s each on 16 vCPUs (AMD EPYC, Intel Xeon).", "HSE06 single point, 4 runs (164 atoms): 360 to 808 s each on 16 vCPUs (AMD EPYC, Intel Xeon)."]}